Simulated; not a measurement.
{"formula": "MnNb3S6", "space_group": "P6_322", "property": "surface energy and work function", "of": {"face": "(1 0 -1 1)", "terminations": ["Nb, with S at 0.20 Å, S at 0.56 Å, Nb at 0.77 Å, S at 0.98 Å, S at 1.35 Å, Nb at 1.55 Å, S at 1.74 Å, S at 2.14 Å, Nb at 2.33 Å, S at 2.53 Å and Mn at 2.72 Å beneath it as cut", "S, with S at 0.39 Å, Nb at 0.58 Å, S at 0.78 Å and Mn at 0.98 Å beneath it as cut"]}, "method": {"name": "r²SCAN on a slab", "program": "dft", "known_error": "In our r²SCAN tests on four faces of Fe and Ni, work functions were 0.25 to 1.0 eV too low, and Fe's mean surface energy matched measurement; other magnets' are untested."}, "notes": ["The slab was started in the crystal's magnetic order, and no other was tried at the face.", "The surface stress is rough: in our test on one face of a metal, it went from 0.8 to 1.9 N/m with the mesh and the thickness.", "The moments are sizes, for each element's outermost atoms, however deep those lie. Each is within a sphere whose radius is about 0.4 of its atom's shortest bond, so a change in that bond at the face changes the value by that alone.", "The cut breaks 11.4 Nb–S (2.48 to 2.51 Å), 10.1 Nb–Nb (3.36 Å), 2.5 Mn–S (2.51 Å) and 1.3 Mn–Nb (3.16 Å) bonds per nm², for the two new faces together.", "The slab's two sides differ, so its energy and stress are their means, and any pair of numbers is in the order of the terminations.", "The slab is bare and stoichiometric. A learned potential (PET-OMat) chose its cut and starting positions, from which r²SCAN relaxed it, with its middle held. A reconstruction may have been missed, and no other thickness was tried.", "The remaining notes are on the crystal's structure and ground state.", "Without a U, r²SCAN can turn an insulating sulfide or selenide with moments into a metal, as r²SCAN did GaV₄S₈ in our tests, though most such metals had no gap in HSE06 either.", "r²SCAN can give a metal moments that are too large, or that the real one lacks, and can choose the wrong order."], "caution": "Some of these results are doubtful; see the notes after them.", "structure": {"cell": {"a": 5.822, "c": 12.567}, "sites": [["Mn", "2c", "1/3", "2/3", 0.25], ["Nb", "2a", 0, 0, 0], ["Nb", "4f", "1/3", "2/3", 0.5014], ["S", "12i", 0.0015, 0.3325, 0.6239]], "relaxed_in": "r²SCAN", "starting_structure": "a calculated one from the Materials Project", "slab": {"atoms": 60, "thickness_A": 14.0, "surface_cell": {"a": 5.82, "b": 13.85, "gamma": 77.9}}}, "values": {"mean_surface_energy_J_per_m2": 1.28, "work_function_eV": [4.58, 4.84], "mean_tensile_surface_stress_averaged_over_directions_N_per_m": 0.6, "outer_atoms_move_out_from_slab_middle_A": [{"Nb": -0.32}, {"S": -0.05}], "moment_within_spheres_of_topmost_atoms_μB": [{"Mn": 4.02}, {"Mn": 4.2}], "their_moment_within_spheres_in_the_crystal_μB": [{"Mn": 4.13}, {"Mn": 4.13}]}, "ground_state": {"method": "r²SCAN", "program": "dft", "energy_above_hull_meV_per_atom": 0, "magnetic_order": "ferromagnetic"}, "notes_on_the_results": {"notes": ["Relaxing moves S atoms by up to 1.8 Å, so the values are of a face that has rearranged, and may no longer end as it was cut.", "Another cut of this face gives 1.34 J/m², as the mean of its two sides."]}, "run_times": {"this_property": ["The learned potential PET-OMat, first guess at the structure, which DFT may not use (20 atoms): 9 s on 4 vCPUs (AMD EPYC).", "The learned potential PET-OMat, screening and relaxations of candidate slabs, 4 runs: from 35 s (at most 96 atoms, 1 face) to 3.7 min (at most 96 atoms, 8 faces) on 16 vCPUs (AMD EPYC), summing to 8.3 min.", "r²SCAN relaxation in a fixed cell, 6 runs (spin-polarised, cell with vacuum): from 35 s (20 atoms, 49 k-points, 4 steps) to 15 min (60 atoms, 21 k-points, 13 steps) on 16 vCPUs (AMD EPYC), summing to 32 min.", "r²SCAN single point, 10 runs (spin-polarised): from 39 s (20 atoms, 600 k-points) to 5.6 min (60 atoms, 40 k-points, cell with vacuum) on 16 vCPUs (AMD EPYC), summing to 34 min.", "Together these used 20 vCPU-hours.", "These runs were for 6 cuts of its faces together."]}}